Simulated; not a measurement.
{"formula": "Y2Pt4AgGa3", "space_group": "P-4m2", "property": "Bader charges", "method": {"name": "r²SCAN, with Bader's analysis of the density", "program": "our DFT code", "known_error": "In our tests on over 100 crystals, our DFT code's and VASP's mean charges of an element differed by 0.01 e in the median, and by about 0.3 e at most, in perchlorates, where our DFT code's match a calculation with all the electrons."}, "notes": ["Sites are numbered by element in the order of the structure's list, and are given only where an element's atoms differ by 0.05 e or more.", "A Bader charge is not an oxidation state: in a salt it's usually smaller, and in an alloy it also counts how the atoms share the space.", "Our own script averages the atoms' charges, and gives any maximum of the density on a bond between two like atoms of a non-metal or metalloid to those atoms.", "Electrons between the atoms, as in an electride, count as an atom's unless the density has a maximum there.", "The values leave out spin–orbit coupling."], "structure": {"cell": {"a": 4.022, "c": 11.495}, "sites": [["Y", "2g", 0, 0.5, 0.2505], ["Pt", "1a", 0, 0, 0], ["Pt", "1b", 0.5, 0.5, 0], ["Pt", "2g", 0, 0.5, 0.6589], ["Ag", "1c", 0.5, 0.5, 0.5], ["Ga", "1d", 0, 0, 0.5], ["Ga", "2g", 0, 0.5, 0.8706]], "relaxed_in": "r²SCAN", "starting_structure": "a calculated one from the Alexandria database"}, "values": {"mean_charges_e": {"Y": 1.86, "Pt": -1.21, "Ag": -0.15, "Ga": 0.42}, "charges_of_unlike_sites_e": {"Pt1": -0.93, "Pt2": -0.92, "Pt3": -1.5}, "mean_basin_volumes_Å3": {"Y": 15.4, "Pt": 23.6, "Ag": 18.4, "Ga": 14.2}}, "ground_state": {"method": "r²SCAN", "program": "our DFT code", "energy_above_hull_meV_per_atom": 73, "magnetic_order": "none"}, "run_times": {"this_property": ["Our DFT code, r²SCAN single point with Bader charges (10 atoms, 432 k-points): 43 s on 4 vCPUs (Intel Xeon)."]}}